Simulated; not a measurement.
{"formula": "BaH2S8", "space_group": "P-1", "property": "Bader charges", "method": {"name": "r²SCAN+rVV10, with Bader's analysis of the density", "program": "our DFT code", "known_error": "In our tests on over 100 crystals, our DFT code's and VASP's mean charges of an element differed by 0.01 e in the median, and by about 0.3 e at most, in perchlorates, where our DFT code's match a calculation with all the electrons."}, "notes": ["Sites are numbered by element in the order of the structure's list, and are given only where an element's atoms differ by 0.05 e or more.", "A Bader charge is not an oxidation state: in a salt it's usually smaller, and in an alloy it also counts how the atoms share the space.", "Our own script averages the atoms' charges, and gives any maximum of the density on a bond between two like atoms of a non-metal or metalloid to those atoms.", "The remaining notes are on the crystal's structure and ground state.", "The gap in r²SCAN+rVV10 is typically 20 to 30% too narrow, by our tests."], "structure": {"cell": {"a": 4.609, "b": 5.242, "c": 10.997, "alpha": 84.07, "beta": 80.76, "gamma": 74.1}, "sites": [["Ba", "1a", 0, 0, 0], ["H", "2i", 0.061, 0.9076, 0.6952], ["S", "2i", 0.163, 0.1583, 0.3506], ["S", "2i", 0.2424, 0.3253, 0.7429], ["S", "2i", 0.3988, 0.7729, 0.3963], ["S", "2i", 0.3969, 0.4011, 0.8985]], "relaxed_in": "r²SCAN+rVV10", "starting_structure": "a calculated one from the Alexandria database"}, "values": {"mean_charges_e": {"Ba": 1.53, "H": -0.01, "S": -0.19}, "charges_of_unlike_sites_e": {"S1": 0.02, "S2": -0.12, "S3": -0.01, "S4": -0.64}, "mean_basin_volumes_Å3": {"Ba": 28.6, "H": 6.4, "S": 26.3}}, "ground_state": {"method": "r²SCAN+rVV10", "program": "our DFT code", "energy_above_hull_meV_per_atom": 76, "magnetic_order": "none"}, "run_times": {"this_property": ["Our DFT code, r²SCAN+rVV10 single point with Bader charges (11 atoms, 160 k-points): 7 s on 16 vCPUs (AMD EPYC)."]}}